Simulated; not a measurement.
{"formula": "Y6AgAl", "space_group": "I4/mmm", "property": "magnetic moments under pressure", "method": {"name": "r²SCAN, from cells of slightly less and more volume with the shape and atoms relaxed, at 0 K", "program": "dft", "known_error": "In our tests of r²SCAN on three strongly magnetic metals, the net moment's fall with pressure was within 12% of the measured one in two of them, but three times too small in YFe₂, and in 29 crystals whose d ln m/d ln V was 1 or more, another meta-GGA found no magnetic order in half, and typically differed by a factor of two in the rest."}, "caution": "The crystal's structure or ground state is in some doubt; see the notes after the results.", "values": {"log_moment_slope_with_log_volume": 0.1, "hydrostatic_bulk_modulus_GPa": 50.8}, "structure": {"cell": {"a": 5.261, "c": 16.569}, "sites": [["Y", "4e", 0, 0, 0.2524], ["Y", "8g", 0, 0.5, 0.1069], ["Ag", "2a", 0, 0, 0], ["Al", "2b", 0, 0, 0.5]], "relaxed_in": "r²SCAN", "starting_structure": "a calculated one from the Alexandria database"}, "ground_state": {"method": "r²SCAN", "program": "dft", "energy_above_hull_meV_per_atom": 44, "magnetic_order": "antiferromagnetic"}, "notes_on_the_results": {"notes": ["With 2% less and more volume (steps of 0.02 in ln V), and the shape and atoms relaxed, in the same magnetic order, the pressure changes by +1.05 and −0.98 GPa, which is a bulk modulus of 50.8 GPa. Each 1% of volume changes a by 0.31% and c by 0.38%.", "The integral of the spin density's size, which is 0.66 μB per atom, changes by −0.27% when squeezed and by +0.14% when stretched, so d ln m/d ln V is 0.10.", "The remaining notes are on the crystal's structure and ground state.", "DFT often gives a metal weak moments that the real one lacks, so this one's may not be real."]}, "run_times": {"this_property": ["r²SCAN relaxation in a fixed cell, 5 runs (16 atoms, 196 k-points, spin-polarised): from 16 s (1 step) to 29 s (3 steps) on 16 vCPUs (AMD EPYC), summing to 1.9 min."]}}